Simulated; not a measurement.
{"formula": "PbIBr", "space_group": "Pnma", "property": "point defect", "of": {"defect": "interstitial Pb"}, "method": {"name": "HSE06 supercell at one k-point, with the atoms held where r²SCAN+rVV10 left them after a search in PBEsol, and corrected for its size", "program": "VASP 6.6.1, with our DFT code for the band gap and the permittivities, and pydefect 0.10.1 for the correction", "known_error": "This sort of defect wasn't checked systematically, but donors' levels deeper than 0.1 eV were 0.3 eV from measured ones on average, and anion vacancies' 0.5 eV."}, "notes": ["Charges from +4 to 0 were calculated, in a supercell of 48 atoms whose images lie 12.4 Å apart. There, at one mean-value k-point, away from Γ, VASP relaxed twelve defect structures with PBEsol, and then, with r²SCAN+rVV10, the best at each charge that the defect held. A relaxation stops, often at its first step in the second functional, once it is predicted to gain under 4 meV more in the first or 8 meV in the second, and that gain is counted. One that runs out of steps may have up to 50 meV left. The size correction (after Kumagai and Oba) uses a static permittivity of 22 to 60 by axis.", "Only its likeliest places were calculated, so a lower one may have been missed. Only the nearest neighbours are listed, so longer bonds may be left out.", "The remaining notes are on the crystal's structure and ground state.", "Without spin–orbit coupling, the gap in r²SCAN+rVV10 of a halide of Tl or Pb is typically about 10% too narrow.", "With spin–orbit coupling a gap in r²SCAN+rVV10 is usually too narrow, so it needn't be nearer the real one than the gap without."], "caution": "Some of these results are doubtful; see the notes after them.", "values": {"host_band_gap_eV": 3.26, "stable_charges": [4, 2, 0], "further_charges_may_be_stable": true, "transition_levels": [{"charges": "+4/+2", "above_valence_band_eV": 0.11, "below_conduction_band_eV": 3.14}, {"charges": "+2/0", "above_valence_band_eV": 2.24, "below_conduction_band_eV": 1.02}]}, "structure": {"cell": {"a": 8.664, "b": 4.443, "c": 10.485}, "sites": [["Pb", "4c", 0.1639, 0.25, 0.1546], ["I", "4c", 0.0004, 0.25, 0.6708], ["Br", "4c", 0.3428, 0.25, 0.4464]], "relaxed_in": "r²SCAN+rVV10", "starting_structure": "a calculated one from the Materials Project"}, "ground_state": {"method": "r²SCAN+rVV10", "program": "our DFT code", "energy_above_hull_meV_per_atom": 0, "magnetic_order": "none"}, "notes_on_the_results": {"notes": ["VASP then ran HSE06 on five of the defect's structures and on the perfect cell, with the atoms held. Those are the states that were stable in r²SCAN or might become so, and the hybrid hasn't tested any other charge. The valence-band top is the perfect cell's highest level, moved by r²SCAN's step from its k-point to the true top, and the gap of 3.3 eV is HSE06's by our DFT code. These values leave out spin–orbit coupling, which narrows the ground state's gap by 0.75 eV.", "As the Fermi level rises through the gap, the defect's charge goes from +4 to +2, then 0. (+4/+2) lies 0.11 eV above the valence-band top and 3.14 eV below the conduction-band bottom. It takes more than one electron at once, but there the charge +3 lies 0.01 eV higher, so near that a negative U isn't shown. (+2/0) lies 2.24 eV above the valence-band top and 1.02 eV below the conduction-band bottom. It takes more than one electron at once, but there the charge +1 lies 0.08 eV higher, so near that a negative U isn't shown. No negative state was found to be stable in the gap.", "Counting from the valence-band top, the study from r²SCAN+rVV10's energies, in the same gap, has (+4/+3) at 0.10 eV; (+3/+2) at 0.15 eV; (+2/0) at 2.20 eV.", "At a charge of +2, it has 3 I at 2.91 to 3.09 Å, 2 Br at 3.04 Å and 1 Pb at 3.17 Å, and one I atom has moved 0.7 Å away from it. At a charge of 0, it has 2 Br at 2.89 to 3.46 Å, 2 I at 3.03 Å and 2 Pb at 3.10 to 3.18 Å, and one Pb atom has moved 1.2 Å away from it. At a charge of +4, it has 1 Br at 2.66 Å and 3 I at 2.84 Å, and one Pb atom has moved 1.2 Å away from it.", "No run was made at a negative charge, since the search stops where PBEsol shows no level of the defect's own for more electrons, so such a state isn't ruled out. That near the valence-band top, and at so high a charge, (+4/+2) may not lie in the gap at all, given the error of the correction for the cell's size.", "In the study in r²SCAN, the last hole at a charge of +4 is bound hardly more deeply, if at all, than one that traps itself in the perfect crystal, which gains 0.27 eV with its self-interaction avoided. So it may belong or pass to the host, and that charge may not be stable. In such a compound of Pb, HSE06's gap may be too wide as well as too narrow, and the levels' depths err with it."]}, "run_times": {"this_property": ["Our DFT code, r²SCAN single point, 2 runs (12 atoms): 7 s (45 k-points) and 16 s (108 k-points) on 4 vCPUs (AMD EPYC).", "Our DFT code, r²SCAN single point with band energies, 3 runs (12 atoms): from 15 s (45 k-points, bands at 64 k-points) to 43 s (72 k-points, bands at 4 k-points) on 4 vCPUs, summing to 81 s.", "Our DFT code, r²SCAN single point with band energies (12 atoms, 45 k-points, bands at 27 k-points): 3 s on one H100 GPU.", "Our DFT code, HSE06 single point with band energies (12 atoms, 45 k-points, bands at 7 k-points): 3.0 min on 16 vCPUs (Intel Xeon).", "Our DFT code, r²SCAN DFPT Γ-point phonons, permittivity and Born charges with their ground state (12 atoms, 45 k-points, 84-point k-mesh for the density and further k-points of its own for the field's response): 6 s on one H100 GPU.", "Our DFT code, r²SCAN DFPT Γ-point phonons with their ground state (12 atoms, 96 k-points): 46 s on 16 vCPUs (AMD EPYC).", "pydefect, finite-size charge corrections, 18 runs: 2 to 3 s each on 4 vCPUs, summing to 45 s.", "Its runs, timed or not, include those on the perfect crystal, and the semilocal search for the defect's structures."]}}